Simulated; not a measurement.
{"formula": "TiVS2", "space_group": "Pmma", "property": "plasma frequency and Fermi velocity", "method": {"name": "r²SCAN", "program": "The DFT code and BoltzTraP2 26.3.1", "known_error": "In our tests on 28 metals, its plasma frequencies missed the measured ones by 13% in the median and were mostly too high, most of all in the magnets Fe and FeSn, at 1.7 and 2.6 times the measured."}, "notes": ["BoltzTraP2 interpolated the bands from 3254 irreducible k-points. The sums over the Fermi surface are at 300 K, without spin–orbit coupling. The plasma frequency is Drude's, unscreened. All electrons are taken to have one mean free path λ, which isn't calculated. Correlations that make electrons heavier are left out.", "These are the figures of the magnetic order that is given, and can change much with that order.", "The remaining notes are on the crystal's structure and ground state.", "Without a U, r²SCAN can turn an insulating sulfide or selenide with moments into a metal, as r²SCAN did GaV₄S₈ in our tests, though most such metals had no gap in HSE06 either.", "r²SCAN can give a metal moments that are too large, or that the real one lacks, and can choose the wrong order."], "structure": {"cell": {"a": 6.006, "b": 3.558, "c": 5.899}, "sites": [["Ti", "2a", 0, 0, 0], ["V", "2d", 0, 0.5, 0.5], ["S", "2e", 0.25, 0, 0.3431], ["S", "2f", 0.25, 0.5, 0.838]], "relaxed_in": "r²SCAN", "starting_structure": "a calculated one from the Alexandria database"}, "values": {"plasma_frequency_eV": 1.64, "rms_fermi_velocity_1e5_m_per_s": 2.21, "resistivity_times_mean_free_path_1e-16_ohm_m2": 44.6, "lowest_plasma_frequency_eV": 1.48, "highest_plasma_frequency_eV": 1.77, "resistivity_times_mean_free_path_along_best_axis_1e-16_ohm_m2": 39.2, "resistivity_times_mean_free_path_along_worst_axis_1e-16_ohm_m2": 51.2}, "ground_state": {"method": "r²SCAN", "program": "dft", "energy_above_hull_meV_per_atom": 81, "magnetic_order": "antiferromagnetic"}, "notes_on_the_results": {"notes": ["The plasma frequency is 1.77 eV along b, 1.66 along a and 1.48 along c, with a root mean square of 1.64. On their own k-mesh, these sums have 0.33 states per eV and atom at the Fermi level.", "The resistivity times λ is 39.2 × 10⁻¹⁶ Ω m² along a, 45.1 along b and 51.2 along c, with a harmonic mean of 44.6.", "The remaining notes are on the crystal's structure and ground state.", "The crystal's relaxation began in space group Pmc2_1 with 8 atoms in the primitive cell, and ended within 0.03 Å of the higher symmetry of space group Pmma."]}, "run_times": {"this_property": ["r²SCAN single point with band energies, 9 runs (8 atoms, 672 k-points, spin-polarised): from 22 s (bands at 172 k-points) to 46 s (bands at 1,084 k-points) on 16 vCPUs (AMD EPYC), summing to 4.6 min.", "BoltzTraP2, band interpolation and Boltzmann transport, 3 runs (8 atoms, 8 bands): from 6 s (172 irreducible k-points) to 13 s (1,159 irreducible k-points) on 4 vCPUs (AMD EPYC), summing to 25 s.", "BoltzTraP2, band interpolation and Boltzmann transport (8 atoms, 8 bands, 3,254 irreducible k-points): 29 s on 32 vCPUs (Intel Xeon).", "Together these used 90 vCPU-minutes."]}}